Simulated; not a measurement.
{"formula": "AlN", "crystal": "AlN", "space_group": "P6_3mc", "property": "how much a point defect lowers the lattice thermal conductivity", "of": {"defect": "Zn on Al's site", "site": "2b (0.3333, 0.6667, 0.0017)", "charge": -1, "unpaired_electrons": 0, "guest's_distance_from_that_site_in_r²SCAN_Å": 0.02, "masses_amu": {"Zn": 65.4, "Al": 27.0}, "1e20_per_cm3_as_percent_of_the_atoms": 0.1}, "series": ["Defects on Al's site in AlN, at a charge of −1, as scatterers of heat", "Zn on Al's site in AlN, at each charge, as a scatterer of heat", "Zn on Al's site in different crystals, at a charge of −1, as a scatterer of heat"], "method": {"programs": "VASP 6.6.1 for the forces, phono3py 4.13 for three-phonon scattering and the Boltzmann equation, FourPhonon 1.3 for four-phonon scattering, and our own scripts for the sum over the three lowest branches, isotope scattering (by Tamura's formula), relaxations, force constants and T-matrix", "steps": ["The defect's spin and starting structure were taken from a separate search of ours in VASP, among several structures. By that search's energies in r²SCAN, set against HSE06's band edges, this is its stable charge for Fermi levels from 1.29 to 5.6 eV above the valence-band top, in a gap of 5.6 eV.", "It was relaxed in r²SCAN in supercells of 72 and 192 sites, and from r²SCAN's structure in HSE06 and in PBEsol in 72, each at that method's own lattice constants, in a uniform background charge. Since one k-point can distort a defect in the small supercell, r²SCAN relaxed it there with 3 symmetric ones, and the force that one alone then leaves was taken out of the other two methods' relaxations. Its distances and stretching constants are given for the large supercell in r²SCAN, and for the small one in the other two.", "In each of those, force constants were calculated for the guest and its first neighbours, and for any far-moved or spin-bearing atoms and their neighbours, by moves of ±0.02 Å, with symmetry used for equivalent atoms. In r²SCAN's small supercell that was done for the nearest 18 atoms, out to about the second neighbours, and every method takes the outer ones' part from there. HSE06 and PBEsol take the change from the small supercell to the large one from r²SCAN. Further out, to about 9 Å, the change in the force constants comes from the defect's strain and the pure crystal's third-order constants.", "Each phonon's rate of scattering is the T-matrix's, which holds to all orders for one defect in an endless crystal (after Mingo and others, 2010). It's averaged over the defect's orientations, multiplied by the concentration, and added to the phonon's other rates. A rate that is given for a frequency is a weighted mean over the phonons within about 12% of it, each scaled to it as the fourth power (or within about 20% and as the square, for the pure crystal's). So near a sharp resonance it can be far from the rate at that very frequency. Mass and bonds interfere, so their separate parts don't add up to the whole. A resonance here is a frequency at which one scattering channel's phase shift rises through an odd multiple of π/2, where that channel scatters as strongly as it can. It may be sharp or very broad, and is counted only if the shift goes on by at least 0.1π before it falls back. The shifts are found with the crystal's spectrum smoothed over about 0.2% of its highest frequency, so a resonance that needs a sharper feature of that spectrum, such as a flat band's edge, isn't counted. In 200 tests on coarser grids of frequencies and wavevectors, 96% gave the same result within 3%. In the others the lowest resonance moved by up to 60%, or was found on only one grid.", "The pure crystal was relaxed in each method, at 0 K and with no thermal expansion. HSE06's was relaxed in r²SCAN with the hybrid's change in the forces and stress added, as found in a supercell of 72 atoms.", "Its harmonic force constants come from moving each atom by ±0.02 Å, in r²SCAN in a supercell of 192 atoms. HSE06's and PBEsol's are those, plus the method's own difference from r²SCAN in 72 atoms. Each supercell has one k-point, away from Γ, and a cutoff of 420 eV. The dipoles' long-range part has VASP's Born charges in PBEsol, and the electronic permittivity in r²SCAN from our DFT code. It's multiplied by 1.01 in HSE06 and 0.92 in PBEsol, as fitted to their distant force constants.", "Its third- and fourth-order constants were fitted to the forces in small, randomly shaken supercells, in r²SCAN and in PBEsol. HSE06 has no fit of its own. It takes r²SCAN's, with the third order multiplied by 0.99, the ratio of the two methods' cubic forces in one shaken supercell.", "The conductivity is the lattice's alone, with three-phonon, four-phonon and natural isotope scattering, and is a mean over directions unless one is named. Relaxation times were summed over a mesh of 10,625 wavevectors, except in the three lowest branches, which our own script summed over 6,000 distinct ones that crowd towards Γ. There the three- and four-phonon rates are interpolated, with the three-phonon ones near Γ calculated on meshes two and four times as fine. For longer waves than were calculated, both are taken to fall as the square of the frequency. What the full solution of the Boltzmann equation adds to the relaxation times' result was taken from a mesh of 2,025 wavevectors, and the tunnelling between branches was added."], "known_error": "This method missed our pass mark against measurements at 300 K. For 11 impurities that give few free carriers, r²SCAN's added thermal resistivity is typically off by a factor of 1.6, either way, where the mark was 1.5. The worst three are off by 2.5 to 3, and the conductivity itself typically by 22%. Of 21 pairs of their samples that differ clearly, 15 are in the right order. A twelfth impurity gave no result. It's much worse for dopants that give free carriers. For five in Si, 3C-SiC and GaN, the measured added resistivity is typically four times r²SCAN's, and can be far more, probably because the carriers' own scattering is left out. So these values aren't those of a crystal with that many free carriers. The change in the force constants is cut off beyond the nearest atoms, in every method alike. Against r²SCAN's own forces for a frozen sound wave, on ten dopants, that put the bonds' part of the scattering off by about 10% in the middle of the acoustic band, and by a typical factor of 1.5 (2.7 at worst) at the lowest frequencies tested, either way. Against published calculations of 12 defects, r²SCAN's added resistivity is within 40% for nine. For three shallow dopants it's about two to four times smaller than theirs, which we haven't explained."}, "results": {"r²SCAN": {"mean_conductivity_at_300_K_without_free_carriers_W_per_m_K": {"pure": 339, "1e17 per cm³": 338, "1e18 per cm³": 330, "1e19 per cm³": 282, "1e20 per cm³": 161, "1e21 per cm³": 58.5}, "defects_per_cm3_that_lower_it_by": {"a tenth": 4.9e+18, "half": 8.7e+19}, "with_1e20_defects_per_cm3": {"fall_at_300_K_percent": 53, "added_thermal_resistivity_at_300_K_m_K_per_kW": 3.3, "conductivity_at_300_K_with_part_of_the_scattering_W_per_m_K": {"the change of mass alone": 197, "the change of the bonds alone": 244}, "other_conductivities_W_per_m_K": {"across c, at 300 K": {"pure": 347, "with_defects": 162}, "along c, at 300 K": {"pure": 324, "with_defects": 160}, "at 200 K": {"pure": 724, "with_defects": 239}, "at 400 K": {"pure": 219, "with_defects": 124}, "at 600 K": {"pure": 129, "with_defects": 86.2}, "with boundaries that limit free paths to 20 nm, at 300 K": {"pure": 36.8, "with_defects": 29.1}, "with boundaries that limit free paths to 100 nm, at 300 K": {"pure": 103, "with_defects": 61.0}, "with boundaries that limit free paths to 1000 nm, at 300 K": {"pure": 227, "with_defects": 102}}, "below_which_half_of_the_heat_is_carried_by_relaxation_times_at_300_K": {"frequency_THz": {"pure": 5.4}, "free_path_nm": {"pure": 280}}, "mean_scattering_rates_of_phonons_at_300_K_per_ns": {"2 THz": {"by_the_defects": 0.44, "by_their_mass_alone": 0.26, "by_their_bonds_alone": 0.073, "in_the_pure_crystal": 3.2}, "3 THz": {"by_the_defects": 4.2, "by_their_mass_alone": 1.7, "by_their_bonds_alone": 0.39, "in_the_pure_crystal": 7.0}, "4 THz": {"by_the_defects": 50, "by_their_mass_alone": 7.8, "by_their_bonds_alone": 1.4, "in_the_pure_crystal": 13}, "6 THz": {"by_the_defects": 120, "by_their_mass_alone": 120, "by_their_bonds_alone": 22, "in_the_pure_crystal": 32}, "8 THz": {"by_the_defects": 74, "by_their_mass_alone": 58, "by_their_bonds_alone": 70, "in_the_pure_crystal": 63}, "12 THz": {"by_the_defects": 95, "by_their_mass_alone": 50, "by_their_bonds_alone": 63, "in_the_pure_crystal": 150}}}, "lowest_resonance": {"frequency_THz": 4.9}, "the_guest's_neighbours": [{"to": "3 N", "distance_Å": 2.01, "stretching_constant_eV_per_Å2": 5.6}, {"to": "1 N", "distance_Å": 2.03, "stretching_constant_eV_per_Å2": 4.6}], "Al's_neighbours_in_the_pure_crystal": [{"to": "3 N", "distance_Å": 1.89, "stretching_constant_eV_per_Å2": 9.0}, {"to": "1 N", "distance_Å": 1.9, "stretching_constant_eV_per_Å2": 8.2}], "principal_stiffnesses_against_moving_that_atom_alone_eV_per_Å2": {"Zn": [11.3, 12.2, 12.2], "Al in the pure crystal": [20.8, 23.0, 23.0]}}, "HSE06": {"mean_conductivity_at_300_K_without_free_carriers_W_per_m_K": {"pure": 334, "1e17 per cm³": 333, "1e18 per cm³": 326, "1e19 per cm³": 279, "1e20 per cm³": 160, "1e21 per cm³": 58.5}, "defects_per_cm3_that_lower_it_by": {"a tenth": 5e+18, "half": 8.9e+19}, "with_1e20_defects_per_cm3": {"fall_at_300_K_percent": 52, "added_thermal_resistivity_at_300_K_m_K_per_kW": 3.3, "conductivity_at_300_K_with_part_of_the_scattering_W_per_m_K": {"the change of mass alone": 195, "the change of the bonds alone": 245}, "other_conductivities_W_per_m_K": {"across c, at 300 K": {"pure": 342, "with_defects": 160}, "along c, at 300 K": {"pure": 320, "with_defects": 160}, "at 200 K": {"pure": 712, "with_defects": 237}, "at 400 K": {"pure": 216, "with_defects": 123}, "at 600 K": {"pure": 127, "with_defects": 85.6}, "with boundaries that limit free paths to 20 nm, at 300 K": {"pure": 36.8, "with_defects": 29.1}, "with boundaries that limit free paths to 100 nm, at 300 K": {"pure": 102, "with_defects": 60.7}, "with boundaries that limit free paths to 1000 nm, at 300 K": {"pure": 224, "with_defects": 101}}, "below_which_half_of_the_heat_is_carried_by_relaxation_times_at_300_K": {"frequency_THz": {"pure": 5.3}, "free_path_nm": {"pure": 280}}, "mean_scattering_rates_of_phonons_at_300_K_per_ns": {"2 THz": {"by_the_defects": 0.45, "by_their_mass_alone": 0.27, "by_their_bonds_alone": 0.072, "in_the_pure_crystal": 3.3}, "3 THz": {"by_the_defects": 4.2, "by_their_mass_alone": 1.7, "by_their_bonds_alone": 0.39, "in_the_pure_crystal": 7.1}, "4 THz": {"by_the_defects": 48, "by_their_mass_alone": 8.1, "by_their_bonds_alone": 1.4, "in_the_pure_crystal": 14}, "6 THz": {"by_the_defects": 120, "by_their_mass_alone": 120, "by_their_bonds_alone": 21, "in_the_pure_crystal": 32}, "8 THz": {"by_the_defects": 75, "by_their_mass_alone": 58, "by_their_bonds_alone": 65, "in_the_pure_crystal": 65}, "12 THz": {"by_the_defects": 94, "by_their_mass_alone": 50, "by_their_bonds_alone": 59, "in_the_pure_crystal": 150}}}, "lowest_resonance": {"frequency_THz": 4.9}, "the_guest's_neighbours": [{"to": "3 N", "distance_Å": 2.01, "stretching_constant_eV_per_Å2": 5.8}, {"to": "1 N", "distance_Å": 2.03, "stretching_constant_eV_per_Å2": 4.8}], "Al's_neighbours_in_the_pure_crystal": [{"to": "3 N", "distance_Å": 1.89, "stretching_constant_eV_per_Å2": 8.8}, {"to": "1 N", "distance_Å": 1.9, "stretching_constant_eV_per_Å2": 7.9}], "principal_stiffnesses_against_moving_that_atom_alone_eV_per_Å2": {"Zn": [11.6, 12.4, 12.4], "Al in the pure crystal": [20.6, 22.8, 22.8]}}, "PBEsol": {"mean_conductivity_at_300_K_without_free_carriers_W_per_m_K": {"pure": 308, "1e17 per cm³": 307, "1e18 per cm³": 301, "1e19 per cm³": 258, "1e20 per cm³": 147, "1e21 per cm³": 52.7}, "defects_per_cm3_that_lower_it_by": {"a tenth": 5.1e+18, "half": 8.7e+19}, "with_1e20_defects_per_cm3": {"fall_at_300_K_percent": 52, "added_thermal_resistivity_at_300_K_m_K_per_kW": 3.6, "conductivity_at_300_K_with_part_of_the_scattering_W_per_m_K": {"the change of mass alone": 180, "the change of the bonds alone": 222}, "other_conductivities_W_per_m_K": {"across c, at 300 K": {"pure": 314, "with_defects": 146}, "along c, at 300 K": {"pure": 297, "with_defects": 148}, "at 200 K": {"pure": 644, "with_defects": 212}, "at 400 K": {"pure": 201, "with_defects": 114}, "at 600 K": {"pure": 118, "with_defects": 79.5}, "with boundaries that limit free paths to 20 nm, at 300 K": {"pure": 35.5, "with_defects": 28.1}, "with boundaries that limit free paths to 100 nm, at 300 K": {"pure": 97.6, "with_defects": 58.3}, "with boundaries that limit free paths to 1000 nm, at 300 K": {"pure": 211, "with_defects": 96.3}}, "below_which_half_of_the_heat_is_carried_by_relaxation_times_at_300_K": {"frequency_THz": {"pure": 5.2}, "free_path_nm": {"pure": 260}}, "mean_scattering_rates_of_phonons_at_300_K_per_ns": {"2 THz": {"by_the_defects": 0.54, "by_their_mass_alone": 0.32, "by_their_bonds_alone": 0.089, "in_the_pure_crystal": 3.7}, "3 THz": {"by_the_defects": 5.6, "by_their_mass_alone": 2.1, "by_their_bonds_alone": 0.48, "in_the_pure_crystal": 7.8}, "4 THz": {"by_the_defects": 80, "by_their_mass_alone": 10, "by_their_bonds_alone": 1.8, "in_the_pure_crystal": 15}, "6 THz": {"by_the_defects": 90, "by_their_mass_alone": 120, "by_their_bonds_alone": 35, "in_the_pure_crystal": 36}, "8 THz": {"by_the_defects": 82, "by_their_mass_alone": 56, "by_their_bonds_alone": 62, "in_the_pure_crystal": 70}, "12 THz": {"by_the_defects": 90, "by_their_mass_alone": 45, "by_their_bonds_alone": 56, "in_the_pure_crystal": 180}}}, "lowest_resonance": {"frequency_THz": 4.8}, "the_guest's_neighbours": [{"to": "3 N", "distance_Å": 2.0, "stretching_constant_eV_per_Å2": 5.6}, {"to": "1 N", "distance_Å": 2.02, "stretching_constant_eV_per_Å2": 4.8}], "Al's_neighbours_in_the_pure_crystal": [{"to": "3 N", "distance_Å": 1.89, "stretching_constant_eV_per_Å2": 8.8}, {"to": "1 N", "distance_Å": 1.9, "stretching_constant_eV_per_Å2": 7.9}], "principal_stiffnesses_against_moving_that_atom_alone_eV_per_Å2": {"Zn": [11.0, 11.5, 11.5], "Al in the pure crystal": [19.6, 21.8, 21.8]}}}, "agreement": "At 300 K, 1e20 of these defects per cm³ lower the mean conductivity by 53% in r²SCAN, 52% in HSE06 and 52% in PBEsol. So the methods agree closely on the added resistivity, whose largest value is 1.10 times the smallest. Beside that of the Al that it replaces, the guest's mean stiffness is 47% lower in r²SCAN, 45% lower in HSE06 and 46% lower in PBEsol. In every method the change of mass alone scatters more than that of the bonds. The lowest resonance is at 4.9 THz in r²SCAN, 4.9 THz in HSE06 and 4.8 THz in PBEsol.", "structure": {"host": {"cell_in_Å": {"r²SCAN": {"a": 3.105, "c": 4.976}, "HSE06": {"a": 3.104, "c": 4.975}, "PBEsol": {"a": 3.113, "c": 4.982}}, "sites_in_r²SCAN": [["Al", "2b", 0.3333, 0.6667, 0.0017], ["N", "2b", 0.3333, 0.6667, 0.3833]], "starting_structure": "a measured one from the Crystallography Open Database"}, "the_guest's_place_in_r²SCAN_as_fractions_of_the_cell": [0.334, 0.667, 0.006], "nearby_atoms_in_r²SCAN_in_Å_from_the_guest_with_x_along_a_and_y_in_the_plane_of_a_and_b": [["Zn", 0.0, 0.0, 0.0], ["N", 1.65, -0.95, -0.65], ["N", 0.0, 1.91, -0.65], ["N", -1.65, -0.95, -0.65], ["N", 0.0, 0.0, 2.03], ["Al", 1.55, -0.9, 2.47], ["Al", 0.0, 1.79, 2.47], ["Al", -1.55, -0.9, 2.47], ["Al", 1.55, -0.9, -2.5], ["Al", 0.0, 1.8, -2.5], ["Al", -1.56, -0.9, -2.5], ["Al", -1.54, 2.69, -0.03], ["Al", 1.56, -2.68, -0.03], ["Al", 3.1, -0.01, -0.03], ["Al", 1.54, 2.69, -0.03], ["Al", -3.1, -0.01, -0.03], ["Al", -1.56, -2.68, -0.03], ["N", 0.0, 0.0, -3.11]]}, "notes": {"on all the methods": ["These values are for this defect alone, spread at random, with no clusters or precipitates. The higher concentrations may be far more than the crystal can dissolve.", "A charged defect comes with free carriers or with other defects that balance its charge, and their own scattering is left out, as is any heat that carriers conduct. For a shallow dopant, the free carriers can scatter more than the dopant does.", "The charge's pull on the ions is included only within the supercell. In 16 tests in r²SCAN, carrying it on to 11 Å by Coulomb's law typically raised the added resistivity by about 10% (from −4 to +21%), so it's probably a little low here, unless other charges screen that pull. The rates at the lowest frequencies typically rose by half, and at most nearly threefold, while some others fell. In 56 more tests it moved the lowest resonance by over 10% in about a tenth, and at most by a factor of two.", "Spin–orbit coupling is left out.", "In r²SCAN, the added resistivity at 1e20 per cm³ changes by 1.8% without the finest mesh of wavevectors, by relaxation times, and by 0.21% if the second neighbours' own force constants come from the strain alone.", "The pure crystal's own force constants and scattering rates were calculated once beforehand, in 203 core-hours, which the runs below leave out.", "VASP prints its BRMIX warning once in a charged cell's first, rough run, since that starts from neutral atoms' density. That one is harmless."]}, "run_times": ["r²SCAN relaxation in VASP, 2 runs (72 to 192 atoms): 699 to 2,063 s each on 32 vCPUs (AMD EPYC).", "r²SCAN relaxation in VASP (72 atoms): 362 s on 16 vCPUs (AMD EPYC).", "r²SCAN force constants in VASP (72 atoms): 1,748 s on 16 vCPUs (AMD EPYC).", "the change in the force constants, and the supercell's stability, 4 runs: 1 to 2 s each on 4 vCPUs (AMD EPYC).", "r²SCAN force constants in VASP, 2 runs (192 atoms): 893 to 1,569 s each on 32 vCPUs (AMD EPYC, Intel Xeon).", "the T-matrix, and the Boltzmann equation in phono3py, 3 runs: 239 to 273 s each on 16 vCPUs (AMD EPYC).", "the scattering's phase shifts, for any resonances, 3 runs: 89 to 95 s each on 16 vCPUs (Intel Xeon).", "HSE06 relaxation in VASP (72 atoms): 224 s on 16 vCPUs (Intel Xeon).", "HSE06 force constants in VASP (72 atoms): 1,323 s on 16 vCPUs (AMD EPYC).", "PBEsol relaxation in VASP (72 atoms): 104 s on 16 vCPUs (AMD EPYC).", "PBEsol force constants in VASP (72 atoms): 289 s on 16 vCPUs (Intel Xeon)."]}